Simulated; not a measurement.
{"formula": "TlAtBr2", "space_group": "R-3m", "property": "relaxed structure and formation energy", "method": {"name": "r²SCAN+rVV10", "program": "dft", "known_error": "On compounds with a large volume per atom in our tests, it missed measured formation enthalpies by 0.06 eV per atom and volumes by 1.7% on average."}, "notes": ["A learned potential took the relaxation's first steps, and DFT finished it. No distortion of lower symmetry was looked for, except any that an order of spins or orbitals brings, so the crystal may be unstable against one.", "The values with spin–orbit coupling rest on a further run, with no atom moved. All the others leave it out.", "The hull is built from a list of measured and predicted phases of these elements, in the same method. Most of those were relaxed by a learned potential and then loosely by DFT, which in a few left the potential's cell as it was.", "Our list of phases has no other structure of this formula, so none was compared.", "Nearly all the compounds of At from which the hull is built are copies of like elements' compounds, so a missing competing phase is likelier than usual.", "Spin–orbit coupling, left out unless a result names it, is strong in At. In our r²SCAN tests it raised four astatides' formation energies by 0.2 eV per At atom, lowered KAtF₄'s by as much, and narrowed the astatides' gaps by up to 0.9 eV.", "Astatine has no stable isotope, so this crystal is radioactive.", "Without spin–orbit coupling, the gap in r²SCAN+rVV10 of a halide of Tl or Pb is typically about 10% too narrow.", "With spin–orbit coupling a gap in r²SCAN+rVV10 is usually too narrow, so it needn't be nearer the real one than the gap without."], "caution": "Some of these results are doubtful; see the notes after them.", "values": {"formation_energy_eV_per_atom": -0.463, "energy_above_hull_meV_per_atom": 86, "band_gap_eV": 1.49, "gap_is_direct": false, "least_direct_gap_eV": 1.85, "density_g_per_cm3": 5.29, "volume_Å3_per_atom": 45.08, "magnetic_order": "none", "formation_energy_with_spin_orbit_eV_per_atom": -0.46, "band_gap_with_spin_orbit_eV": 0.98, "least_direct_gap_with_spin_orbit_eV": 1.76, "dimensions_of_bonding": 3, "is_polar": false, "nearest_neighbours_Å": {"At–Br": 2.79, "Tl–Br": 3.27}, "neighbours": {"Tl": "6 Br at 3.27 Å [TlBr₆ octahedron, angles 86 to 94°]", "At": "2 Br at 2.79 Å (180° apart)", "Br": "1 At at 2.79 Å and 3 Tl at 3.27 Å"}, "lowest_mixture_of_other_formulas": [{"formula": "Tl2Br3", "space_group": "C2/c", "share_of_atoms": 0.625, "formation_energy_eV_per_atom": -0.826, "structure_is_from": "the Materials Project"}, {"formula": "AtBr", "space_group": "Cmcm", "share_of_atoms": 0.25, "formation_energy_eV_per_atom": -0.13, "structure_is_by_analogy": true}, {"formula": "At", "share_of_atoms": 0.125}], "energy_above_that_mixture_meV_per_atom": 86}, "structure": {"cell": {"a": 4.795, "c": 27.172}, "sites": [["Tl", "3a", 0, 0, 0], ["At", "3b", 0, 0, 0.5], ["Br", "6c", 0, 0, 0.3974]], "relaxed_in": "r²SCAN+rVV10", "before_relaxation": {"source": "a guess, made by putting other elements into another crystal's structure, with its cell estimated from like compounds, by learned potentials and a fit to DFT's volumes", "space_group": "R-3m", "cell": {"a": 5.292, "c": 24.874}, "sites": [["Tl", "3a", 0, 0, 0], ["At", "3b", 0, 0, 0.5], ["Br", "6c", 0, 0, 0.3883]]}}, "notes_on_the_results": {"notes": ["The crystal's relaxation moved far from the starting structure.", "Through its 6 Br, Tl shares edges with 6 Tl. That count leaves out At.", "The formation energy is relative to hcp Tl, solid At₂ (a calculated form, as the solid has never been made) and solid Br₂.", "No moments survive from a start with parallel spins.", "The band gap is indirect, from the zone-boundary point k = (0, 0, 1.5) to the zone-boundary point k = (0, 0.5, 1). The least direct gap lies at the zone-boundary point k = (0, 0.5, 1). Here k is in the reciprocal axes of the conventional cell."]}, "run_times": {"relaxation_and_ground_state": ["The learned potential PET-MAD, first guess at the structure, which DFT may not use (4 atoms): 13 s on 4 vCPUs (AMD EPYC).", "r²SCAN+rVV10 single point, 2 runs (4 atoms): 11 s (32 k-points) and 29 s (49 k-points, spin-polarised) on 4 vCPUs (Intel Xeon).", "r²SCAN+rVV10 relaxation, unconverged (4 atoms, 49 k-points, 30 steps): 4.1 min on 4 vCPUs (Intel Xeon).", "r²SCAN+rVV10 relaxation, 2 runs (4 atoms): 14 s (50 k-points, 2 steps) and 4.2 min (256 k-points, 24 steps) on 4 vCPUs (Intel Xeon).", "r²SCAN+rVV10 single point with band energies, 2 runs (4 atoms, 50 k-points): 14 s (bands at 26 k-points) and 15 s (bands at 56 k-points) on 4 vCPUs (Intel Xeon).", "r²SCAN+rVV10+SOC single point with band energies (4 atoms, 32 k-points, bands at 10 k-points): 43 s on 4 vCPUs (Intel Xeon).", "r²SCAN+rVV10+SOC single point with band energies (4 atoms, 32 k-points, with a search for the band edges over many further k-points): 16 s on 16 vCPUs (AMD EPYC).", "Together these used 47 vCPU-minutes."]}}